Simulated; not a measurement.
{"formula": "Mg2FeTa2O8", "space_group": "C2/c", "property": "band gap and magnetic moments under pressure", "method": {"name": "r²SCAN+U (U = 2.5 eV on Fe), from cells of slightly less and more volume with the shape and atoms relaxed, at 0 K", "program": "dft", "known_error": "In our tests of r²SCAN on nine mostly stiff crystals without moments, the gap's dE/d ln V was on average 1.0 eV from the measured one and its dE/dP 7 meV per GPa, though a soft crystal's error per GPa can be many times that, and those tests say nothing of a magnet's slopes."}, "notes": ["The slopes leave out spin–orbit coupling, which can change them.", "The remaining notes are on the crystal's structure and ground state.", "In our tests on oxides, the gap in r²SCAN with a U missed measured ones by 0.5 eV on average, and was about as often too wide as too narrow.", "r²SCAN+U can choose the wrong magnetic order, or give one to a crystal that really has none."], "caution": "Some of these results are doubtful; see the notes after them.", "values": {"gap_slope_with_pressure_meV_per_GPa": null, "gap_slope_with_log_volume_eV": null, "least_direct_gap_slope_with_log_volume_eV": 4.9, "log_moment_slope_with_log_volume": -0.01, "hydrostatic_bulk_modulus_GPa": 142}, "structure": {"cell": {"a": 19.076, "b": 5.981, "c": 5.134, "beta": 89.41}, "sites": [["Mg", "8f", 0.2284, 0.1411, 0.2539], ["Fe", "4e", 0, 0.1509, 0.25], ["Ta", "8f", 0.1169, 0.3348, 0.7603], ["O", "8f", 0.0599, 0.1277, 0.9188], ["O", "8f", 0.0726, 0.3923, 0.427], ["O", "8f", 0.1874, 0.3967, 0.0471], ["O", "8f", 0.1914, 0.146, 0.6198]], "relaxed_in": "r²SCAN+U (U = 2.5 eV on Fe)", "starting_structure": "a calculated one from the Materials Project"}, "ground_state": {"method": "r²SCAN+U", "program": "dft", "energy_above_hull_meV_per_atom": 12, "band_gap_eV": 2.64, "band_gap_with_spin_orbit_eV": 2.62, "magnetic_order": "ferromagnetic", "kind_of_order_is_decided_in_this_method": false}, "notes_on_the_results": {"notes": ["With 2% less and more volume (steps of 0.02 in ln V), and the shape and atoms relaxed, in the same magnetic order, the pressure changes by +2.98 and −2.68 GPa, which is a bulk modulus of 142 GPa. Each 1% of volume changes a by 0.39%, b by 0.32% and c by 0.29%, and the angles too.", "The r²SCAN+U gap changes by −119 meV when squeezed and by +100 meV when stretched. Those make no single slope, as the top of the valence bands moves to another k-point when stretched. The squeezed side alone gives a dE/d ln V of 5.93 eV and the stretched side 4.98, and neither counts as a result.", "The least direct gap changes by −95 meV when squeezed and by +101 meV when stretched, so its dE/d ln V is 4.90 eV and its dE/dP is −34.6 meV per GPa.", "The integral of the spin density's size, which is 0.31 μB per atom, changes by +0.03% when squeezed and by −0.02% when stretched, so d ln m/d ln V is −0.01. The net moment doesn't change.", "The remaining notes are on the crystal's structure and ground state.", "The lowest calculated mixture of competing phases rests on the fitted energy of Fe, with which that metal's compounds are usually off by 0.1 eV for each of its atoms, and seldom by over 0.3. Alloys and other metal-rich compounds of Fe are left out in r²SCAN+U, and one of them might lower the mixture.", "The magnetic order is undecided, since the lowest states are too close to rank with confidence.", "The gap depends on the order: in r²SCAN+U and on the same k-points, another state, with opposed spins and no net moment, has a gap that is 0.09 eV wider."]}, "run_times": {"this_property": ["r²SCAN+U relaxation in a fixed cell, 7 runs (26 atoms, 128 k-points, spin-polarised): from 49 s (4 steps) to 1.8 min (6 steps) on 16 vCPUs (AMD EPYC), summing to 9.4 min.", "r²SCAN+U single point with band energies, 3 runs (26 atoms, 128 k-points, spin-polarised): from 32 s (bands at 62 k-points) to 36 s (bands at 64 k-points) on 16 vCPUs (AMD EPYC), summing to 1.7 min.", "Together these used 3.0 vCPU-hours."]}}